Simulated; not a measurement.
{"formula": "KNaNbOF5", "space_group": "P4/nmm", "property": "Bader charges", "method": {"name": "r²SCAN, with Bader's analysis of the density", "program": "our DFT code", "known_error": "In our tests on over 100 crystals, our DFT code's and VASP's mean charges of an element differed by 0.01 e in the median, and by about 0.3 e at most, in perchlorates, where our DFT code's match a calculation with all the electrons."}, "notes": ["Sites are numbered by element in the order of the structure's list, and are given only where an element's atoms differ by 0.05 e or more.", "A Bader charge is not an oxidation state: in a salt it's usually smaller, and in an alloy it also counts how the atoms share the space.", "Our own script averages the atoms' charges, and gives any maximum of the density on a bond between two like atoms of a non-metal or metalloid to those atoms.", "The remaining notes are on the crystal's structure and ground state.", "In a wide-gap oxide of Ti, V, Nb, Ta, Mo or W, the gap in r²SCAN is typically 0 to 15% below the measured edge of absorption, by our tests."], "values": {"mean_charges_e": {"K": 0.91, "Na": 0.91, "Nb": 2.98, "O": -1.0, "F": -0.76}, "charges_of_unlike_sites_e": {"F1": -0.83, "F2": -0.74}, "mean_basin_volumes_Å3": {"K": 18.3, "Na": 8.2, "Nb": 9.2, "O": 21.1, "F": 15.7}}, "structure": {"origin_choice": 2, "cell": {"a": 5.918, "c": 8.514}, "sites": [["K", "2a", 0.75, 0.25, 0], ["Na", "2c", 0.25, 0.25, 0.266], ["Nb", "2c", 0.25, 0.25, 0.736], ["O", "2c", 0.25, 0.25, 0.5336], ["F", "2c", 0.25, 0.25, 0.9905], ["F", "8j", 0.0191, 0.0191, 0.7751]], "relaxed_in": "r²SCAN", "starting_structure": "a calculated one from the Materials Project"}, "ground_state": {"method": "r²SCAN", "program": "our DFT code", "energy_above_hull_meV_per_atom": 9, "magnetic_order": "none"}, "notes_on_the_results": {"notes": ["The basins leave out 9% of the cell, where the density is under 0.001 electrons per bohr³."]}, "run_times": {"this_property": ["Our DFT code, r²SCAN single point with Bader charges (18 atoms, 150 k-points): 18 s on 4 vCPUs (AMD EPYC)."]}}